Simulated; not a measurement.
{"formula": "Cs3Pb2NpS6", "space_group": "C2/m", "property": "effective masses", "method": {"name": "r²SCAN+rVV10 without spin–orbit coupling or phonons, as the bare bands' conductivity masses, averaged over each edge's carriers at 300 K", "program": "The DFT code and BoltzTraP2 26.3.1", "known_error": "We have no test on magnets or on bands as narrow as its electrons', whose masses depend strongly on the functional, and whose real carriers often hop as small polarons."}, "notes": ["A carrier's mass is the harmonic mean over directions.", "The distance to the next band is the least at one k-point, among the states within 0.1 eV of the edge.", "The masses are averaged over magnetic domains.", "The moments are held in their order, which a real crystal may have lost at 300 K. Another order, even of nearly the same energy, can halve or double a heavy mass.", "In reality an actinide's 5f bands are much changed by spin–orbit coupling and by correlation, which are left out, so the figures for any edge that is made of them are only a rough guide.", "The remaining notes are on the crystal's structure and ground state.", "A partly filled 5f shell has several states in r²SCAN, and a calculation can end in one that is up to 0.1 eV per atom above the lowest, with another gap and another ranking of the magnetic orders.", "The ground state's moments on neptunium are the spins alone, without the orbital moments that spin–orbit coupling brings. The real moments on neptunium, and their order, may be quite different, or they may vanish.", "r²SCAN puts the filled 5f levels of neptunium too high and the empty ones too low, so the real gap may be much wider than r²SCAN's.", "With spin–orbit coupling a gap in r²SCAN+rVV10 is usually too narrow, so it needn't be nearer the real one than the gap without.", "r²SCAN+rVV10 can choose the wrong magnetic order, or give one to a crystal that really has none."], "caution": "Some of these results are doubtful; see the notes after them.", "structure": {"cell": {"a": 7.356, "b": 12.686, "c": 8.228, "beta": 107.07}, "sites": [["Cs", "2a", 0, 0, 0], ["Cs", "4g", 0, 0.3205, 0], ["Pb", "4h", 0, 0.1647, 0.5], ["Np", "2d", 0, 0.5, 0.5], ["S", "4i", 0.2661, 0, 0.6927], ["S", "8j", 0.2106, 0.3496, 0.6846]], "relaxed_in": "r²SCAN+rVV10", "starting_structure": "a calculated one from the Alexandria database"}, "values": {"electron_mass_mₑ": 9.9, "electron_masses_by_direction_mₑ": {"at 6° from [10−1]": 6.7, "at 12° from [101]": 12, "along b": 14}, "electron_density_of_states_mass_mₑ": 9.4, "effective_density_of_conduction_states_at_300_K_per_cm3": 7.2e+20, "distance_to_the_next_conduction_band_of_its_spin_eV": 0.0, "hole_mass_mₑ": 2.3, "hole_masses_by_direction_mₑ": {"along b": 1.3, "at 9° from a": 2.0, "at 9° from the normal to the ab plane": 14}, "hole_density_of_states_mass_mₑ": 4.0, "effective_density_of_valence_states_at_300_K_per_cm3": 2e+20, "distance_to_the_next_valence_band_of_its_spin_eV": 0.15}, "ground_state": {"method": "r²SCAN+rVV10", "program": "dft", "energy_above_hull_meV_per_atom": 10, "magnetic_order": "antiferromagnetic"}, "notes_on_the_results": {"notes": ["The gap of these bands, 0.83 eV, is well under HSE06's, 1.47, so their edges may be other states than the real ones, or have other shapes.", "The magnetic cell is twice as large as the crystal's primitive cell. That folds the bands, so the next band can be the same one, brought from another wavevector.", "The remaining notes are on the crystal's structure and ground state.", "In its magnetic order, a distortion shifts atoms by up to 0.01 Å, which is averaged out in the structure that is given."]}, "run_times": {"this_property": ["r²SCAN+rVV10 single point with band energies, 6 runs (24 atoms, 64 k-points, spin-polarised): from 4.0 min (bands at 1 k-point) to 7.5 min (bands at 267 k-points) on 16 vCPUs (AMD EPYC), summing to 37 min.", "BoltzTraP2, band interpolation and Boltzmann transport (24 atoms, 14 bands, 564 irreducible k-points): 8 s on 4 vCPUs (AMD EPYC).", "Together these used 9.9 vCPU-hours."]}}